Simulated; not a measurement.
{"material": "amorphous Ge₀.₇Si₀.₃O₂ on GaN", "family": "amorphous insulators on GaN and silicon carbide", "design": {"channel": "GaN", "host": "Ge", "guest": "Si", "share": 0.3, "nitrogen": 0}, "what": "one periodic stack of amorphous Ge₀.₇Si₀.₃O₂ and GaN(0001), with two interfaces", "formula": "Ga120Ge28H18N120O89Si12", "method": "Quenched from the melt with the learned potential PET-MAD, and partly relaxed in r²SCAN with the channel's inner planes held. The barriers use this stack's line-up, HSE06 edges for the channel, and dielectric-dependent PBE0 edges for the vibrating glass. The channel is two mirrored halves, whose backs are capped with hydrogen and face each other across a gap.", "check_against_measurements": {"summary": "Barriers for holes were compared with 18 photoemission values from three groups, mostly of simple oxides on GaN. A change of insulator within one group's values was 0.63 eV off, against 1.03 eV for predicting no change, but among the metal oxides alone it was hardly better than predicting no change. Barriers for electrons failed the same check (1.6 eV off, no better than no change), and oxynitrides, the interface's own dipole and the other properties are unchecked.", "properties": {"barrier for holes": {"bar": "missed, with an error in a change of 0.63 eV, where 0.5 was allowed and predicting no change gives 1.03", "least_change_taken_as_resolved": "0.65 eV"}}, "failed": {"barrier for electrons": "an error in a change of 1.63 eV, against a bar of 0.50 and 1.60 for predicting no change"}}, "caveats": ["The hybrid's gaps of these glasses can miss those of real films by about 2 eV either way. Silica's is 9.9 eV against a measured 8.9 (Afanas'ev and Stesmans, 2000), and MgO's barriers on GaN are 2.3 eV for holes and 0.1 for electrons, against a measured 1.2 and 2.8 (Supardan and colleagues, 2019)."], "caution": "Some of these results are doubtful; see the notes after them.", "quench_ps": 13.8, "barriers_ev": {"electrons": 1.614, "holes": 2.68}, "r2scan_gap_at_one_k_point_ev": 2.364, "largest_force_left_ev_angstrom": 0.113, "structure_from_learned_potential": {"lattice_angstrom": [[9.567, 5.524, 0.0], [-9.567, 5.524, 0.0], [0.0, 0.0, 48.478]], "sites_fractional": [["Ga", 0.9919, 0.4979, 0.5776], ["Ga", 0.164, 0.8345, 0.5799], ["Ga", 0.9988, 0.0094, 0.5762], ["Ga", 0.156, 0.3219, 0.579], ["Ga", 0.3252, 0.6614, 0.5792], ["Ga", 0.3307, 0.1671, 0.5765], ["Ga", 0.4969, 0.4988, 0.5795], ["Ga", 0.6624, 0.8344, 0.5834], ["Ga", 0.4971, 0.9987, 0.5788], ["Ga", 0.662, 0.3312, 0.5771], ["Ga", 0.8284, 0.6627, 0.5805], ["Ga", 0.8381, 0.1641, 0.5749], ["N", 0.1615, 0.666, 0.5658], ["N", 0.3311, 0.9998, 0.5651], ["N", 0.1659, 0.1665, 0.5625], ["N", 0.3237, 0.4936, 0.5668], ["N", 0.4951, 0.8277, 0.5672], ["N", 0.497, 0.3346, 0.5647], ["N", 0.6646, 0.6702, 0.5675], ["N", 0.8232, 0.9912, 0.5645], ["N", 0.6671, 0.163, 0.566], ["N", 0.8279, 0.4999, 0.5639], ["N", 0.9963, 0.8361, 0.5678], ["N", 0.9988, 0.3343, 0.5645], ["Ga", 0.1663, 0.6668, 0.5255], ["Ga", 0.3328, 0.9997, 0.5252], ["Ga", 0.1669, 0.1671, 0.5237], ["Ga", 0.3319, 0.4989, 0.5259], ["Ga", 0.5003, 0.8321, 0.5263], ["Ga", 0.4996, 0.3342, 0.5249], ["Ga", 0.667, 0.668, 0.5266], ["Ga", 0.8311, 0.9974, 0.5246], ["Ga", 0.6662, 0.1661, 0.525], ["Ga", 0.8327, 0.5004, 0.5247], ["Ga", 0.9994, 0.8329, 0.5261], ["Ga", 0.001, 0.3344, 0.5245], ["N", 0.0, 0.5, 0.512], ["N", 0.1667, 0.8333, 0.512], ["N", 0.0, 0.0, 0.512], ["N", 0.1667, 0.3333, 0.512], ["N", 0.3333, 0.6667, 0.512], ["N", 0.3333, 0.1667, 0.512], ["N", 0.5, 0.5, 0.512], ["N", 0.6667, 0.8333, 0.512], ["N", 0.5, 0.0, 0.512], ["N", 0.6667, 0.3333, 0.512], ["N", 0.8333, 0.6667, 0.512], ["N", 0.8333, 0.1667, 0.512], ["Ga", 0.0, 0.5, 0.4716], ["Ga", 0.1667, 0.8333, 0.4716], ["Ga", 0.0, 0.0, 0.4716], ["Ga", 0.1667, 0.3333, 0.4716], ["Ga", 0.3333, 0.6667, 0.4716], ["Ga", 0.3333, 0.1667, 0.4716], ["Ga", 0.5, 0.5, 0.4716], ["Ga", 0.6667, 0.8333, 0.4716], ["Ga", 0.5, 0.0, 0.4716], ["Ga", 0.6667, 0.3333, 0.4716], ["Ga", 0.8333, 0.6667, 0.4716], ["Ga", 0.8333, 0.1667, 0.4716], ["N", 0.1667, 0.6667, 0.4584], ["N", 0.3333, 1.0, 0.4584], ["N", 0.1667, 0.1667, 0.4584], ["N", 0.3333, 0.5, 0.4584], ["N", 0.5, 0.8333, 0.4584], ["N", 0.5, 0.3333, 0.4584], ["N", 0.6667, 0.6667, 0.4584], ["N", 0.8333, 1.0, 0.4584], ["N", 0.6667, 0.1667, 0.4584], ["N", 0.8333, 0.5, 0.4584], ["N", 0.0, 0.8333, 0.4584], ["N", 1.0, 0.3333, 0.4584], ["Ga", 0.1667, 0.6667, 0.418], ["Ga", 0.3333, 1.0, 0.418], ["Ga", 0.1667, 0.1667, 0.418], ["Ga", 0.3333, 0.5, 0.418], ["Ga", 0.5, 0.8333, 0.418], ["Ga", 0.5, 0.3333, 0.418], ["Ga", 0.6667, 0.6667, 0.418], ["Ga", 0.8333, 1.0, 0.418], ["Ga", 0.6667, 0.1667, 0.418], ["Ga", 0.8333, 0.5, 0.418], ["Ga", 0.0, 0.8333, 0.418], ["Ga", 1.0, 0.3333, 0.418], ["N", 0.0, 0.5, 0.4048], ["N", 0.1667, 0.8333, 0.4048], ["N", 0.0, 0.0, 0.4048], ["N", 0.1667, 0.3333, 0.4048], ["N", 0.3333, 0.6667, 0.4048], ["N", 0.3333, 0.1667, 0.4048], ["N", 0.5, 0.5, 0.4048], ["N", 0.6667, 0.8333, 0.4048], ["N", 0.5, 0.0, 0.4048], ["N", 0.6667, 0.3333, 0.4048], ["N", 0.8333, 0.6667, 0.4048], ["N", 0.8333, 0.1667, 0.4048], ["Ga", 0.0, 0.5, 0.3645], ["Ga", 0.1667, 0.8333, 0.3645], ["Ga", 0.0, 0.0, 0.3645], ["Ga", 0.1667, 0.3333, 0.3645], ["Ga", 0.3333, 0.6667, 0.3645], ["Ga", 0.3333, 0.1667, 0.3645], ["Ga", 0.5, 0.5, 0.3645], ["Ga", 0.6667, 0.8333, 0.3645], ["Ga", 0.5, 0.0, 0.3645], ["Ga", 0.6667, 0.3333, 0.3645], ["Ga", 0.8333, 0.6667, 0.3645], ["Ga", 0.8333, 0.1667, 0.3645], ["N", 0.1667, 0.6667, 0.3513], ["N", 0.3333, 1.0, 0.3513], ["N", 0.1667, 0.1667, 0.3513], ["N", 0.3333, 0.5, 0.3513], ["N", 0.5, 0.8333, 0.3513], ["N", 0.5, 0.3333, 0.3513], ["N", 0.6667, 0.6667, 0.3513], ["N", 0.8333, 1.0, 0.3513], ["N", 0.6667, 0.1667, 0.3513], ["N", 0.8333, 0.5, 0.3513], ["N", 0.0, 0.8333, 0.3513], ["N", 1.0, 0.3333, 0.3513], ["H", 0.3333, 1.0, 0.3302], ["H", 0.1667, 0.1667, 0.3302], ["H", 0.3333, 0.5, 0.3302], ["H", 0.5, 0.8333, 0.3302], ["H", 0.6667, 0.6667, 0.3302], ["H", 0.6667, 0.1667, 0.3302], ["H", 0.8333, 0.5, 0.3302], ["H", 0.0, 0.8333, 0.3302], ["H", 1.0, 0.3333, 0.3302], ["Ga", 0.0031, 0.4991, 0.9994], ["Ga", 0.1834, 0.8416, 0.0009], ["Ga", 0.0025, 0.001, 1.0], ["Ga", 0.1668, 0.3298, 0.0027], ["Ga", 0.3366, 0.664, 0.0012], ["Ga", 0.3304, 0.1712, 0.9982], ["Ga", 0.5105, 0.5067, 0.9976], ["Ga", 0.6758, 0.8329, 0.0017], ["Ga", 0.4879, 0.9947, 0.0002], ["Ga", 0.6688, 0.3347, 0.9974], ["Ga", 0.8435, 0.669, 0.0016], ["Ga", 0.8322, 0.1623, 0.9997], ["N", 0.1714, 0.6684, 0.0132], ["N", 0.3374, 0.0123, 0.0154], ["N", 0.1668, 0.1653, 0.0145], ["N", 0.3402, 0.5002, 0.0134], ["N", 0.5039, 0.8344, 0.0116], ["N", 0.5021, 0.3359, 0.011], ["N", 0.6737, 0.6677, 0.0144], ["N", 0.8369, 0.0004, 0.0143], ["N", 0.6613, 0.1629, 0.0112], ["N", 0.8364, 0.4968, 0.0129], ["N", 0.0124, 0.8377, 0.0129], ["N", 0.997, 0.3306, 0.0136], ["Ga", 0.1666, 0.6666, 0.0535], ["Ga", 0.3339, 0.0023, 0.0544], ["Ga", 0.1672, 0.166, 0.0539], ["Ga", 0.3353, 0.4998, 0.0535], ["Ga", 0.5008, 0.8338, 0.0533], ["Ga", 0.5002, 0.3336, 0.052], ["Ga", 0.6669, 0.6659, 0.0539], ["Ga", 0.8346, 0.0009, 0.0539], ["Ga", 0.6658, 0.1668, 0.0525], ["Ga", 0.8335, 0.4988, 0.0531], ["Ga", 0.0021, 0.8347, 0.0533], ["Ga", 0.9992, 0.3329, 0.0535], ["N", 0.0, 0.5, 0.0668], ["N", 0.1667, 0.8333, 0.0668], ["N", 0.0, 0.0, 0.0668], ["N", 0.1667, 0.3333, 0.0668], ["N", 0.3333, 0.6667, 0.0668], ["N", 0.3333, 0.1667, 0.0668], ["N", 0.5, 0.5, 0.0668], ["N", 0.6667, 0.8333, 0.0668], ["N", 0.5, 0.0, 0.0668], ["N", 0.6667, 0.3333, 0.0668], ["N", 0.8333, 0.6667, 0.0668], ["N", 0.8333, 0.1667, 0.0668], ["Ga", 0.0, 0.5, 0.1071], ["Ga", 0.1667, 0.8333, 0.1071], ["Ga", 0.0, 0.0, 0.1071], ["Ga", 0.1667, 0.3333, 0.1071], ["Ga", 0.3333, 0.6667, 0.1071], ["Ga", 0.3333, 0.1667, 0.1071], ["Ga", 0.5, 0.5, 0.1071], ["Ga", 0.6667, 0.8333, 0.1071], ["Ga", 0.5, 0.0, 0.1071], ["Ga", 0.6667, 0.3333, 0.1071], ["Ga", 0.8333, 0.6667, 0.1071], ["Ga", 0.8333, 0.1667, 0.1071], ["N", 0.1667, 0.6667, 0.1204], ["N", 0.3333, 1.0, 0.1204], ["N", 0.1667, 0.1667, 0.1204], ["N", 0.3333, 0.5, 0.1204], ["N", 0.5, 0.8333, 0.1204], ["N", 0.5, 0.3333, 0.1204], ["N", 0.6667, 0.6667, 0.1204], ["N", 0.8333, 1.0, 0.1204], ["N", 0.6667, 0.1667, 0.1204], ["N", 0.8333, 0.5, 0.1204], ["N", 0.0, 0.8333, 0.1204], ["N", 1.0, 0.3333, 0.1204], ["Ga", 0.1667, 0.6667, 0.1607], ["Ga", 0.3333, 1.0, 0.1607], ["Ga", 0.1667, 0.1667, 0.1607], ["Ga", 0.3333, 0.5, 0.1607], ["Ga", 0.5, 0.8333, 0.1607], ["Ga", 0.5, 0.3333, 0.1607], ["Ga", 0.6667, 0.6667, 0.1607], ["Ga", 0.8333, 1.0, 0.1607], ["Ga", 0.6667, 0.1667, 0.1607], ["Ga", 0.8333, 0.5, 0.1607], ["Ga", 0.0, 0.8333, 0.1607], ["Ga", 1.0, 0.3333, 0.1607], ["N", 0.0, 0.5, 0.1739], ["N", 0.1667, 0.8333, 0.1739], ["N", 0.0, 0.0, 0.1739], ["N", 0.1667, 0.3333, 0.1739], ["N", 0.3333, 0.6667, 0.1739], ["N", 0.3333, 0.1667, 0.1739], ["N", 0.5, 0.5, 0.1739], ["N", 0.6667, 0.8333, 0.1739], ["N", 0.5, 0.0, 0.1739], ["N", 0.6667, 0.3333, 0.1739], ["N", 0.8333, 0.6667, 0.1739], ["N", 0.8333, 0.1667, 0.1739], ["Ga", 0.0, 0.5, 0.2143], ["Ga", 0.1667, 0.8333, 0.2143], ["Ga", 0.0, 0.0, 0.2143], ["Ga", 0.1667, 0.3333, 0.2143], ["Ga", 0.3333, 0.6667, 0.2143], ["Ga", 0.3333, 0.1667, 0.2143], ["Ga", 0.5, 0.5, 0.2143], ["Ga", 0.6667, 0.8333, 0.2143], ["Ga", 0.5, 0.0, 0.2143], ["Ga", 0.6667, 0.3333, 0.2143], ["Ga", 0.8333, 0.6667, 0.2143], ["Ga", 0.8333, 0.1667, 0.2143], ["N", 0.1667, 0.6667, 0.2275], ["N", 0.3333, 1.0, 0.2275], ["N", 0.1667, 0.1667, 0.2275], ["N", 0.3333, 0.5, 0.2275], ["N", 0.5, 0.8333, 0.2275], ["N", 0.5, 0.3333, 0.2275], ["N", 0.6667, 0.6667, 0.2275], ["N", 0.8333, 1.0, 0.2275], ["N", 0.6667, 0.1667, 0.2275], ["N", 0.8333, 0.5, 0.2275], ["N", 0.0, 0.8333, 0.2275], ["N", 1.0, 0.3333, 0.2275], ["H", 0.3333, 1.0, 0.2485], ["H", 0.1667, 0.1667, 0.2485], ["H", 0.3333, 0.5, 0.2485], ["H", 0.5, 0.8333, 0.2485], ["H", 0.6667, 0.6667, 0.2485], ["H", 0.6667, 0.1667, 0.2485], ["H", 0.8333, 0.5, 0.2485], ["H", 0.0, 0.8333, 0.2485], ["H", 1.0, 0.3333, 0.2485], ["O", 0.355, 0.5285, 0.7415], ["Si", 0.4291, 0.0835, 0.733], ["Ge", 0.806, 0.4653, 0.627], ["O", 0.2872, 0.1969, 0.611], ["Ge", 0.2996, 0.1992, 0.646], ["Ge", 0.1647, 0.4696, 0.951], ["O", 0.2067, 0.854, 0.6998], ["O", 0.1476, 0.1976, 0.659], ["O", 0.0468, 0.9951, 0.6998], ["Ge", 0.2559, 0.9588, 0.855], ["Si", 0.912, 0.382, 0.8875], ["O", 0.1004, 0.6995, 0.7443], ["O", 0.0873, 0.9149, 0.8482], ["O", 0.999, 0.1462, 0.6029], ["O", 0.5583, 0.2962, 0.9085], ["O", 0.3831, 0.2378, 0.7854], ["O", 0.5731, 0.79, 0.7316], ["O", 0.681, 0.893, 0.6204], ["O", 0.8626, 0.68, 0.9646], ["Ge", 0.4701, 0.4308, 0.8546], ["Ge", 0.4777, 0.1323, 0.8942], ["O", 0.7525, 0.7579, 0.9146], ["Si", 0.0401, 0.0238, 0.8369], ["Ge", 0.1891, 0.3869, 0.7499], ["O", 0.4396, 0.0316, 0.9237], ["O", 0.8302, 0.0095, 0.7263], ["O", 0.363, 0.5469, 0.6641], ["O", 0.2793, 0.5788, 0.8635], ["O", 0.8136, 0.3413, 0.9145], ["O", 0.5383, 0.323, 0.8493], ["Si", 0.9956, 0.5327, 0.7436], ["O", 0.4737, 0.9987, 0.7111], ["O", 0.6751, 0.3387, 0.9598], ["O", 0.3363, 0.9786, 0.7573], ["Ge", 0.5319, 0.1734, 0.8355], ["O", 0.0656, 0.6186, 0.836], ["Ge", 0.9955, 0.8686, 0.7831], ["O", 0.7279, 0.8338, 0.9641], ["O", 0.8036, 0.0209, 0.9104], ["O", 0.0374, 0.5452, 0.8906], ["Ge", 0.9595, 0.5508, 0.6795], ["O", 0.3029, 0.6789, 0.619], ["O", 0.3793, 0.8408, 0.664], ["O", 0.948, 0.9447, 0.8097], ["Ge", 0.1657, 0.644, 0.8659], ["O", 0.9705, 0.2758, 0.8834], ["O", 0.5737, 0.1132, 0.8663], ["Ge", 0.232, 0.8075, 0.7669], ["O", 0.5603, 0.9036, 0.9447], ["O", 0.1158, 0.5616, 0.6675], ["O", 0.6743, 0.9029, 0.6794], ["O", 0.4006, 0.4462, 0.8233], ["O", 0.9582, 0.7078, 0.6747], ["O", 0.1203, 0.2434, 0.7276], ["O", 0.2806, 0.7646, 0.9236], ["Si", 0.3527, 0.8542, 0.6961], ["Si", 0.7929, 0.5556, 0.783], ["O", 0.8121, 0.4289, 0.6619], ["Ge", 0.3198, 0.5144, 0.8929], ["O", 0.3344, 0.1347, 0.7163], ["O", 0.2689, 0.8233, 0.8701], ["O", 0.3334, 0.6269, 0.9623], ["Ge", 0.4912, 0.5123, 0.6497], ["Ge", 0.288, 0.2954, 0.8046], ["O", 0.9264, 0.4936, 0.7133], ["O", 0.9498, 0.0436, 0.8608], ["O", 0.3478, 0.3819, 0.8814], ["Ge", 0.7398, 0.6346, 0.8905], ["O", 0.3178, 0.0932, 0.8796], ["O", 0.7753, 0.7668, 0.7067], ["O", 0.479, 0.9919, 0.616], ["Ge", 0.8899, 0.5527, 0.8451], ["O", 0.3006, 0.1598, 0.9606], ["Ge", 0.7475, 0.9812, 0.9442], ["O", 0.4446, 0.3421, 0.6597], ["Ge", 0.963, 0.1197, 0.8932], ["Ge", 0.4225, 0.7461, 0.9341], ["O", 0.8813, 0.4946, 0.7678], ["Ge", 0.7217, 0.6712, 0.9475], ["Si", 0.4062, 0.6951, 0.7387], ["O", 0.3516, 0.7426, 0.7665], ["O", 0.1836, 0.4519, 0.9163], ["Si", 0.5441, 0.2816, 0.7785], ["O", 0.3178, 0.8938, 0.97], ["O", 0.655, 0.5977, 0.664], ["O", 0.0374, 0.5044, 0.9621], ["O", 0.9979, 0.0136, 0.9624], ["O", 0.3321, 0.7174, 0.7119], ["O", 0.6489, 0.3317, 0.6143], ["O", 0.6312, 0.4501, 0.7754], ["Ge", 0.0303, 0.2076, 0.6371], ["O", 0.4819, 0.5403, 0.6151], ["O", 0.7996, 0.5504, 0.8163], ["Si", 0.696, 0.371, 0.9279], ["O", 0.6043, 0.5907, 0.867], ["O", 0.8614, 0.1207, 0.6506], ["O", 0.5562, 0.5508, 0.9607], ["O", 0.7348, 0.533, 0.9204], ["O", 0.1787, 0.1711, 0.8287], ["O", 0.0726, 0.4467, 0.7502], ["Si", 0.7619, 0.9465, 0.6497], ["Ge", 0.3323, 0.8578, 0.6308], ["O", 0.2779, 0.0458, 0.6606], ["O", 0.5533, 0.2149, 0.7491], ["O", 0.8445, 0.7149, 0.7734], ["O", 0.368, 0.0302, 0.8265], ["O", 0.8666, 0.8814, 0.652], ["O", 0.8071, 0.1327, 0.9627], ["O", 0.6102, 0.2275, 0.803], ["O", 0.1409, 0.3856, 0.6245], ["O", 0.1079, 0.1398, 0.9118], ["O", 0.8798, 0.6641, 0.8699], ["Ge", 0.2074, 0.0095, 0.6941], ["O", 0.0559, 0.9957, 0.7574], ["Si", 0.2944, 0.9088, 0.9366], ["Ge", 0.0082, 0.062, 0.7293], ["Ge", 0.8172, 0.736, 0.6733], ["O", 0.9503, 0.4577, 0.6138], ["O", 0.1676, 0.3296, 0.9653], ["O", 0.159, 0.9237, 0.9307], ["Si", 0.7083, 0.8672, 0.711], ["Ge", 0.1445, 0.0715, 0.9417], ["O", 0.1276, 0.8276, 0.7926], ["Ge", 0.2276, 0.5426, 0.6449], ["O", 0.8258, 0.6286, 0.6175], ["O", 0.8272, 0.3857, 0.8597], ["O", 0.1832, 0.3292, 0.7835], ["O", 0.4618, 0.6561, 0.9097], ["O", 0.178, 0.839, 0.6178]]}, "structure_after_r2scan": {"lattice_angstrom": [[9.567, 5.524, 0.0], [-9.567, 5.524, 0.0], [0.0, 0.0, 48.478]], "sites_fractional": [["Ga", 0.9934, 0.4985, 0.5776], ["Ga", 0.165, 0.8358, 0.58], ["Ga", 0.9994, 0.011, 0.5764], ["Ga", 0.157, 0.3233, 0.5791], ["Ga", 0.3268, 0.663, 0.5793], ["Ga", 0.331, 0.169, 0.5768], ["Ga", 0.498, 0.5004, 0.5798], ["Ga", 0.6639, 0.8361, 0.5835], ["Ga", 0.498, 0.0004, 0.5788], ["Ga", 0.6629, 0.3329, 0.5773], ["Ga", 0.8301, 0.664, 0.5805], ["Ga", 0.8384, 0.1651, 0.5753], ["N", 0.1629, 0.6672, 0.5659], ["N", 0.3319, 0.0019, 0.5653], ["N", 0.1664, 0.1679, 0.5626], ["N", 0.3251, 0.4953, 0.567], ["N", 0.4966, 0.8295, 0.5672], ["N", 0.4977, 0.3361, 0.5649], ["N", 0.6658, 0.6713, 0.5675], ["N", 0.8242, 0.993, 0.5645], ["N", 0.6681, 0.1649, 0.5661], ["N", 0.8293, 0.5009, 0.564], ["N", 0.9977, 0.8378, 0.5678], ["N", 0.9994, 0.3345, 0.5645], ["Ga", 0.1664, 0.6668, 0.5256], ["Ga", 0.3328, 1.0, 0.5253], ["Ga", 0.167, 0.1674, 0.5238], ["Ga", 0.3319, 0.499, 0.526], ["Ga", 0.5004, 0.8323, 0.5263], ["Ga", 0.4996, 0.3343, 0.5251], ["Ga", 0.6671, 0.6682, 0.5267], ["Ga", 0.8311, 0.9975, 0.5246], ["Ga", 0.6663, 0.1662, 0.5252], ["Ga", 0.8328, 0.5006, 0.5248], ["Ga", 0.9995, 0.8331, 0.5261], ["Ga", 0.0011, 0.3344, 0.5246], ["N", 0.0, 0.5, 0.512], ["N", 0.1667, 0.8333, 0.512], ["N", 0.0, 0.0, 0.512], ["N", 0.1667, 0.3333, 0.512], ["N", 0.3333, 0.6667, 0.512], ["N", 0.3333, 0.1667, 0.512], ["N", 0.5, 0.5, 0.512], ["N", 0.6667, 0.8333, 0.512], ["N", 0.5, 0.0, 0.512], ["N", 0.6667, 0.3333, 0.512], ["N", 0.8333, 0.6667, 0.512], ["N", 0.8333, 0.1667, 0.512], ["Ga", 0.0, 0.5, 0.4716], ["Ga", 0.1667, 0.8333, 0.4716], ["Ga", 0.0, 0.0, 0.4716], ["Ga", 0.1667, 0.3333, 0.4716], ["Ga", 0.3333, 0.6667, 0.4716], ["Ga", 0.3333, 0.1667, 0.4716], ["Ga", 0.5, 0.5, 0.4716], ["Ga", 0.6667, 0.8333, 0.4716], ["Ga", 0.5, 0.0, 0.4716], ["Ga", 0.6667, 0.3333, 0.4716], ["Ga", 0.8333, 0.6667, 0.4716], ["Ga", 0.8333, 0.1667, 0.4716], ["N", 0.1667, 0.6667, 0.4584], ["N", 0.3333, 1.0, 0.4584], ["N", 0.1667, 0.1667, 0.4584], ["N", 0.3333, 0.5, 0.4584], ["N", 0.5, 0.8333, 0.4584], ["N", 0.5, 0.3333, 0.4584], ["N", 0.6667, 0.6667, 0.4584], ["N", 0.8333, 1.0, 0.4584], ["N", 0.6667, 0.1667, 0.4584], ["N", 0.8333, 0.5, 0.4584], ["N", 0.0, 0.8333, 0.4584], ["N", 1.0, 0.3333, 0.4584], ["Ga", 0.1667, 0.6667, 0.418], ["Ga", 0.3333, 1.0, 0.418], ["Ga", 0.1667, 0.1667, 0.418], ["Ga", 0.3333, 0.5, 0.418], ["Ga", 0.5, 0.8333, 0.418], ["Ga", 0.5, 0.3333, 0.418], ["Ga", 0.6667, 0.6667, 0.418], ["Ga", 0.8333, 1.0, 0.418], ["Ga", 0.6667, 0.1667, 0.418], ["Ga", 0.8333, 0.5, 0.418], ["Ga", 0.0, 0.8333, 0.418], ["Ga", 1.0, 0.3333, 0.418], ["N", 0.0, 0.5, 0.4048], ["N", 0.1667, 0.8333, 0.4048], ["N", 0.0, 0.0, 0.4048], ["N", 0.1667, 0.3333, 0.4048], ["N", 0.3333, 0.6667, 0.4048], ["N", 0.3333, 0.1667, 0.4048], ["N", 0.5, 0.5, 0.4048], ["N", 0.6667, 0.8333, 0.4048], ["N", 0.5, 0.0, 0.4048], ["N", 0.6667, 0.3333, 0.4048], ["N", 0.8333, 0.6667, 0.4048], ["N", 0.8333, 0.1667, 0.4048], ["Ga", 0.0, 0.5, 0.3645], ["Ga", 0.1667, 0.8333, 0.3645], ["Ga", 0.0, 0.0, 0.3645], ["Ga", 0.1667, 0.3333, 0.3645], ["Ga", 0.3333, 0.6667, 0.3645], ["Ga", 0.3333, 0.1667, 0.3645], ["Ga", 0.5, 0.5, 0.3645], ["Ga", 0.6667, 0.8333, 0.3645], ["Ga", 0.5, 0.0, 0.3645], ["Ga", 0.6667, 0.3333, 0.3645], ["Ga", 0.8333, 0.6667, 0.3645], ["Ga", 0.8333, 0.1667, 0.3645], ["N", 0.1667, 0.6667, 0.3513], ["N", 0.3333, 1.0, 0.3513], ["N", 0.1667, 0.1667, 0.3513], ["N", 0.3333, 0.5, 0.3513], ["N", 0.5, 0.8333, 0.3513], ["N", 0.5, 0.3333, 0.3513], ["N", 0.6667, 0.6667, 0.3513], ["N", 0.8333, 1.0, 0.3513], ["N", 0.6667, 0.1667, 0.3513], ["N", 0.8333, 0.5, 0.3513], ["N", 0.0, 0.8333, 0.3513], ["N", 1.0, 0.3333, 0.3513], ["H", 0.3333, 1.0, 0.3302], ["H", 0.1667, 0.1667, 0.3302], ["H", 0.3333, 0.5, 0.3302], ["H", 0.5, 0.8333, 0.3302], ["H", 0.6667, 0.6667, 0.3302], ["H", 0.6667, 0.1667, 0.3302], ["H", 0.8333, 0.5, 0.3302], ["H", 0.0, 0.8333, 0.3302], ["H", 1.0, 0.3333, 0.3302], ["Ga", 0.0023, 0.4978, 0.9996], ["Ga", 0.1834, 0.8408, 0.0009], ["Ga", 0.0025, 0.0001, 0.0001], ["Ga", 0.1661, 0.3283, 0.0028], ["Ga", 0.3359, 0.6629, 0.0012], ["Ga", 0.3304, 0.17, 0.9985], ["Ga", 0.5097, 0.5059, 0.9978], ["Ga", 0.6754, 0.8317, 0.0018], ["Ga", 0.4879, 0.9941, 0.0002], ["Ga", 0.6683, 0.3334, 0.9976], ["Ga", 0.8433, 0.6683, 0.0018], ["Ga", 0.8315, 0.1612, 0.9998], ["N", 0.171, 0.6674, 0.0132], ["N", 0.3375, 0.011, 0.0154], ["N", 0.1667, 0.1644, 0.0145], ["N", 0.3393, 0.4991, 0.0134], ["N", 0.5034, 0.8334, 0.0116], ["N", 0.502, 0.3353, 0.0111], ["N", 0.6735, 0.6668, 0.0145], ["N", 0.8368, 0.9994, 0.0143], ["N", 0.6612, 0.1621, 0.0114], ["N", 0.8358, 0.4959, 0.0129], ["N", 0.0125, 0.837, 0.0129], ["N", 0.9966, 0.3294, 0.0137], ["Ga", 0.1666, 0.6666, 0.0535], ["Ga", 0.3338, 0.0023, 0.0545], ["Ga", 0.1671, 0.1659, 0.0539], ["Ga", 0.3352, 0.4997, 0.0535], ["Ga", 0.5007, 0.8339, 0.0534], ["Ga", 0.5, 0.3335, 0.0522], ["Ga", 0.6669, 0.6659, 0.054], ["Ga", 0.8346, 0.0007, 0.0539], ["Ga", 0.6657, 0.1667, 0.0526], ["Ga", 0.8334, 0.4987, 0.0531], ["Ga", 0.0021, 0.8346, 0.0534], ["Ga", 0.9991, 0.3328, 0.0536], ["N", 0.0, 0.5, 0.0668], ["N", 0.1667, 0.8333, 0.0668], ["N", 0.0, 0.0, 0.0668], ["N", 0.1667, 0.3333, 0.0668], ["N", 0.3333, 0.6667, 0.0668], ["N", 0.3333, 0.1667, 0.0668], ["N", 0.5, 0.5, 0.0668], ["N", 0.6667, 0.8333, 0.0668], ["N", 0.5, 0.0, 0.0668], ["N", 0.6667, 0.3333, 0.0668], ["N", 0.8333, 0.6667, 0.0668], ["N", 0.8333, 0.1667, 0.0668], ["Ga", 0.0, 0.5, 0.1071], ["Ga", 0.1667, 0.8333, 0.1071], ["Ga", 0.0, 0.0, 0.1071], ["Ga", 0.1667, 0.3333, 0.1071], ["Ga", 0.3333, 0.6667, 0.1071], ["Ga", 0.3333, 0.1667, 0.1071], ["Ga", 0.5, 0.5, 0.1071], ["Ga", 0.6667, 0.8333, 0.1071], ["Ga", 0.5, 0.0, 0.1071], ["Ga", 0.6667, 0.3333, 0.1071], ["Ga", 0.8333, 0.6667, 0.1071], ["Ga", 0.8333, 0.1667, 0.1071], ["N", 0.1667, 0.6667, 0.1204], ["N", 0.3333, 1.0, 0.1204], ["N", 0.1667, 0.1667, 0.1204], ["N", 0.3333, 0.5, 0.1204], ["N", 0.5, 0.8333, 0.1204], ["N", 0.5, 0.3333, 0.1204], ["N", 0.6667, 0.6667, 0.1204], ["N", 0.8333, 1.0, 0.1204], ["N", 0.6667, 0.1667, 0.1204], ["N", 0.8333, 0.5, 0.1204], ["N", 0.0, 0.8333, 0.1204], ["N", 1.0, 0.3333, 0.1204], ["Ga", 0.1667, 0.6667, 0.1607], ["Ga", 0.3333, 1.0, 0.1607], ["Ga", 0.1667, 0.1667, 0.1607], ["Ga", 0.3333, 0.5, 0.1607], ["Ga", 0.5, 0.8333, 0.1607], ["Ga", 0.5, 0.3333, 0.1607], ["Ga", 0.6667, 0.6667, 0.1607], ["Ga", 0.8333, 1.0, 0.1607], ["Ga", 0.6667, 0.1667, 0.1607], ["Ga", 0.8333, 0.5, 0.1607], ["Ga", 0.0, 0.8333, 0.1607], ["Ga", 1.0, 0.3333, 0.1607], ["N", 0.0, 0.5, 0.1739], ["N", 0.1667, 0.8333, 0.1739], ["N", 0.0, 0.0, 0.1739], ["N", 0.1667, 0.3333, 0.1739], ["N", 0.3333, 0.6667, 0.1739], ["N", 0.3333, 0.1667, 0.1739], ["N", 0.5, 0.5, 0.1739], ["N", 0.6667, 0.8333, 0.1739], ["N", 0.5, 0.0, 0.1739], ["N", 0.6667, 0.3333, 0.1739], ["N", 0.8333, 0.6667, 0.1739], ["N", 0.8333, 0.1667, 0.1739], ["Ga", 0.0, 0.5, 0.2143], ["Ga", 0.1667, 0.8333, 0.2143], ["Ga", 0.0, 0.0, 0.2143], ["Ga", 0.1667, 0.3333, 0.2143], ["Ga", 0.3333, 0.6667, 0.2143], ["Ga", 0.3333, 0.1667, 0.2143], ["Ga", 0.5, 0.5, 0.2143], ["Ga", 0.6667, 0.8333, 0.2143], ["Ga", 0.5, 0.0, 0.2143], ["Ga", 0.6667, 0.3333, 0.2143], ["Ga", 0.8333, 0.6667, 0.2143], ["Ga", 0.8333, 0.1667, 0.2143], ["N", 0.1667, 0.6667, 0.2275], ["N", 0.3333, 1.0, 0.2275], ["N", 0.1667, 0.1667, 0.2275], ["N", 0.3333, 0.5, 0.2275], ["N", 0.5, 0.8333, 0.2275], ["N", 0.5, 0.3333, 0.2275], ["N", 0.6667, 0.6667, 0.2275], ["N", 0.8333, 1.0, 0.2275], ["N", 0.6667, 0.1667, 0.2275], ["N", 0.8333, 0.5, 0.2275], ["N", 0.0, 0.8333, 0.2275], ["N", 1.0, 0.3333, 0.2275], ["H", 0.3333, 1.0, 0.2485], ["H", 0.1667, 0.1667, 0.2485], ["H", 0.3333, 0.5, 0.2485], ["H", 0.5, 0.8333, 0.2485], ["H", 0.6667, 0.6667, 0.2485], ["H", 0.6667, 0.1667, 0.2485], ["H", 0.8333, 0.5, 0.2485], ["H", 0.0, 0.8333, 0.2485], ["H", 1.0, 0.3333, 0.2485], ["O", 0.3556, 0.5301, 0.7418], ["Si", 0.4305, 0.0848, 0.7331], ["Ge", 0.81, 0.4688, 0.6272], ["O", 0.2878, 0.1989, 0.6114], ["Ge", 0.3008, 0.2015, 0.6464], ["Ge", 0.1623, 0.4659, 0.9511], ["O", 0.2083, 0.8553, 0.7001], ["O", 0.1481, 0.198, 0.6593], ["O", 0.0484, 0.9957, 0.7003], ["Ge", 0.2552, 0.9548, 0.8553], ["Si", 0.9109, 0.3788, 0.8878], ["O", 0.0999, 0.6995, 0.7443], ["O", 0.0866, 0.9114, 0.8485], ["O", 0.0003, 0.1473, 0.6034], ["O", 0.5574, 0.2932, 0.9086], ["O", 0.3833, 0.2357, 0.7858], ["O", 0.5745, 0.7915, 0.7319], ["O", 0.6834, 0.8942, 0.6206], ["O", 0.8613, 0.6772, 0.9647], ["Ge", 0.4694, 0.4275, 0.855], ["Ge", 0.4774, 0.1296, 0.8943], ["O", 0.7524, 0.755, 0.9148], ["Si", 0.0403, 0.0208, 0.8373], ["Ge", 0.1902, 0.3882, 0.7504], ["O", 0.4397, 0.0285, 0.9237], ["O", 0.8314, 0.0104, 0.7266], ["O", 0.3669, 0.5516, 0.6644], ["O", 0.2767, 0.5728, 0.8638], ["O", 0.8125, 0.3379, 0.9147], ["O", 0.5373, 0.3197, 0.8496], ["Si", 0.9956, 0.5326, 0.7439], ["O", 0.4752, 0.0001, 0.7113], ["O", 0.6743, 0.3361, 0.96], ["O", 0.3363, 0.9794, 0.7572], ["Ge", 0.5312, 0.1705, 0.8357], ["O", 0.0648, 0.6141, 0.8363], ["Ge", 0.9948, 0.8673, 0.7834], ["O", 0.7272, 0.8304, 0.9643], ["O", 0.8045, 0.0178, 0.9106], ["O", 0.0363, 0.5417, 0.8909], ["Ge", 0.9623, 0.5536, 0.6799], ["O", 0.3045, 0.6816, 0.6192], ["O", 0.3805, 0.8428, 0.6641], ["O", 0.9477, 0.9425, 0.8101], ["Ge", 0.1646, 0.6399, 0.8662], ["O", 0.9697, 0.2728, 0.8836], ["O", 0.5746, 0.1116, 0.8665], ["Ge", 0.2318, 0.8085, 0.7667], ["O", 0.5601, 0.8997, 0.9445], ["O", 0.1199, 0.5661, 0.6681], ["O", 0.6756, 0.9034, 0.6797], ["O", 0.4005, 0.443, 0.8237], ["O", 0.9604, 0.7104, 0.6754], ["O", 0.1205, 0.2443, 0.7282], ["O", 0.2799, 0.762, 0.9234], ["Si", 0.3543, 0.856, 0.6963], ["Si", 0.7925, 0.5546, 0.7832], ["O", 0.8156, 0.4322, 0.6621], ["Ge", 0.3174, 0.5091, 0.8933], ["O", 0.3363, 0.1365, 0.7165], ["O", 0.2682, 0.8192, 0.8703], ["O", 0.3309, 0.6238, 0.9624], ["Ge", 0.4937, 0.5145, 0.65], ["Ge", 0.2876, 0.2925, 0.805], ["O", 0.9275, 0.4937, 0.7135], ["O", 0.9504, 0.0411, 0.8612], ["O", 0.3469, 0.3774, 0.8819], ["Ge", 0.7396, 0.6313, 0.8907], ["O", 0.3167, 0.0891, 0.8799], ["O", 0.7767, 0.7679, 0.707], ["O", 0.4799, 0.9942, 0.6161], ["Ge", 0.8893, 0.5499, 0.8453], ["O", 0.3009, 0.1585, 0.9609], ["Ge", 0.7476, 0.9779, 0.9444], ["O", 0.4455, 0.3443, 0.6601], ["Ge", 0.9638, 0.1177, 0.8935], ["Ge", 0.4209, 0.7425, 0.9341], ["O", 0.8809, 0.4939, 0.7679], ["Ge", 0.7204, 0.6679, 0.9477], ["Si", 0.4074, 0.6969, 0.7389], ["O", 0.352, 0.7446, 0.7665], ["O", 0.1805, 0.4465, 0.9165], ["Si", 0.5445, 0.2804, 0.7789], ["O", 0.3168, 0.8915, 0.9699], ["O", 0.6572, 0.5994, 0.6644], ["O", 0.0347, 0.5002, 0.9622], ["O", 0.9985, 0.0103, 0.9625], ["O", 0.3341, 0.7192, 0.712], ["O", 0.6523, 0.3359, 0.6146], ["O", 0.6307, 0.4489, 0.7758], ["Ge", 0.0313, 0.2091, 0.6375], ["O", 0.4842, 0.5423, 0.6154], ["O", 0.7996, 0.5488, 0.8165], ["Si", 0.695, 0.3678, 0.9281], ["O", 0.6042, 0.5874, 0.8673], ["O", 0.8626, 0.1217, 0.651], ["O", 0.5546, 0.5487, 0.9609], ["O", 0.7339, 0.5297, 0.9206], ["O", 0.1789, 0.1679, 0.8291], ["O", 0.073, 0.4471, 0.7507], ["Si", 0.7635, 0.9475, 0.65], ["Ge", 0.3335, 0.8605, 0.631], ["O", 0.2796, 0.0483, 0.661], ["O", 0.5545, 0.215, 0.7495], ["O", 0.8437, 0.7138, 0.7737], ["O", 0.3675, 0.0268, 0.8269], ["O", 0.8686, 0.8833, 0.6524], ["O", 0.8066, 0.1295, 0.9628], ["O", 0.6104, 0.226, 0.8034], ["O", 0.1433, 0.3882, 0.6253], ["O", 0.109, 0.1388, 0.912], ["O", 0.8795, 0.6612, 0.8702], ["Ge", 0.2092, 0.0109, 0.6945], ["O", 0.0552, 0.9948, 0.7577], ["Si", 0.294, 0.906, 0.9365], ["Ge", 0.009, 0.0626, 0.7297], ["Ge", 0.819, 0.7379, 0.6737], ["O", 0.9538, 0.4604, 0.6139], ["O", 0.1645, 0.3255, 0.9654], ["O", 0.1595, 0.9223, 0.9304], ["Si", 0.7096, 0.8681, 0.7113], ["Ge", 0.1455, 0.0698, 0.9419], ["O", 0.128, 0.8282, 0.7926], ["Ge", 0.2306, 0.5464, 0.6454], ["O", 0.8303, 0.6318, 0.6175], ["O", 0.8263, 0.383, 0.8599], ["O", 0.1843, 0.3291, 0.7839], ["O", 0.4595, 0.6512, 0.9099], ["O", 0.1792, 0.841, 0.6179]]}, "definitions": "The barrier for holes is the channel's valence edge less the insulator's, and that for electrons is the insulator's conduction edge less the channel's. By our own rule, the glass's valence edge passes over one filled level for every 20 anions, which in oxides usually puts it 0.2 to 0.7 eV under the highest, and with nitrogen can put it further. Its conduction edge passes over up to as many empty levels that are spread over fewer than ten atoms.", "notes_on_the_results": {"known_limit": "Against 12 measured cases on GaN and SiC, ten of this method's conduction edges were within about 0.8 eV, as often high as low. MgO's was about 3 eV too low, and that of an oxide of Al and Ti 1.5 eV too high. So a change in the barrier for electrons between insulators was no better than predicting none. "}, "run_times": ["r²SCAN and HSE06 on the channel's crystal (4 atoms): 11 s on 16 vCPUs (Intel Xeon).", "melt, quench and vibrations of the glass with PET-MAD, 6 runs (111 atoms): 1,515 to 1,641 s each on 4 vCPUs (AMD EPYC).", "r²SCAN relaxation of the glass in the DFT code, 6 runs (111 atoms): 100 to 684 s each on 16 vCPUs (AMD EPYC).", "levels of the glass in the DFT code, once with HSE06 and twice with dielectric-dependent PBE0, 6 runs (111 atoms): 326 to 715 s each on 16 vCPUs (AMD EPYC, Intel Xeon).", "melt and quench of the insulator on the channel with PET-MAD, 10 runs (297 atoms): 781 to 1,289 s each on 16 vCPUs (AMD EPYC, Intel Xeon).", "r²SCAN relaxation of the stack in the DFT code, 10 runs (387 atoms): 376 to 726 s each on 16 vCPUs (AMD EPYC)."]}